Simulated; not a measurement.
{"formula": "CsBiCdBr6", "space_group": "P312", "property": "spin–orbit splittings at the band edges", "method": {"name": "r²SCAN with spin–orbit coupling", "program": "dft", "known_error": "In our tests on 11 semiconductors with no atom heavier than tellurium, r²SCAN's split-off energies were typically 5% under the measured ones (in Carrier and Wei, arXiv:cond-mat/0403409), while its gaps are usually too narrow, and its spin splittings have had only one test against measurement (Sakano et al., arXiv:1205.3005)."}, "notes": ["The bands, and so the gap, were made self-consistent with spin–orbit coupling, with no atom moved.", "Coordinates of k are in the reciprocal axes of the conventional cell.", "The remaining notes are on the crystal's structure and ground state.", "Without spin–orbit coupling, the gap in r²SCAN+rVV10 of a compound of Pb, Bi or Po can be far wider than the real one, as it is in PbTe and Bi₂Te₃.", "With spin–orbit coupling a gap in r²SCAN+rVV10 is usually too narrow, so it needn't be nearer the real one than the gap without."], "values": {"r²SCAN_gap_without_the_coupling_eV": 3.94, "r²SCAN_gap_with_the_coupling_eV": 2.8, "valence_top_at": "H", "conduction_bottom_at": "near k = (0.33, 0.33, 0.25)", "valence_spin_splitting_meV": 93, "conduction_spin_splitting_meV": 270}, "structure": {"cell": {"a": 7.261, "c": 7.94}, "sites": [["Cs", "1a", 0, 0, 0], ["Bi", "1d", "1/3", "2/3", 0.5], ["Cd", "1f", "2/3", "1/3", 0.5], ["Br", "6l", 0.3758, 0.0096, 0.7069]], "relaxed_in": "r²SCAN+rVV10", "starting_structure": "a calculated one from the Alexandria database"}, "ground_state": {"method": "r²SCAN+rVV10", "program": "dft", "energy_above_hull_meV_per_atom": 46, "magnetic_order": "none"}, "notes_on_the_results": {"notes": ["Without the coupling, neither edge is a threefold level that lies clear of the other bands, so no split-off energy is given.", "Spins at the valence edge: the band's two branches lie 93 meV apart, with their spins along [0 0 1]. The edge is a valley away from the k-points at which time reversal makes them meet, so it has no linear coefficient. Of such points the band comes nearest to the edge at M, 62 meV lower, near which its branches part by 2αk, with α of 0.20 eV Å roughly across [0 0 1] and next to nothing along it.", "Spins at the conduction edge: the band's two branches lie 272 meV apart, with their spins along [0 0 1]. The edge is a valley away from the k-points at which time reversal makes them meet, so it has no linear coefficient. Of such points the band comes nearest to the edge at A, 100 meV higher, near which its branches part by 2αk, with α of 0.31 eV Å across [0 0 1] and 0.09 along it."]}, "run_times": {"this_property": ["r²SCAN single point, 2 runs (9 atoms): 12 s (48 k-points) and 28 s (5×5×5 k-mesh) on 4 vCPUs (Intel Xeon).", "r²SCAN single point with band energies, 3 runs (9 atoms, 48 k-points): from 16 s (bands at 7 k-points) to 38 s (bands at 35 k-points) on 4 vCPUs (Intel Xeon), summing to 83 s.", "r²SCAN+SOC single point with band energies (9 atoms, 48 k-points, with a search for the band edges over many further k-points): 43 s on 16 vCPUs (Intel Xeon).", "Together these used 20 vCPU-minutes."]}}